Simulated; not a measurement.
{"series": "Permittivity and gap: anatase TiO₂ with 2 In for Ti and 2 M for Ti in 8 formula units, in the lowest arrangement found, stress-free", "what_changes": "M", "about": "These values are gathered from the members' own records, and the series may have further members that aren't given here. A pair of members is compared in the methods that have both. The methods disagree on it if two put it in opposite orders, each by more than any stated margin, and it's otherwise too close to tell if one is within that margin. Signs are counted likewise. A percentage is null where the mean size is within the margin. Agreement between methods doesn't show that they're right.", "quantities": [{"quantity": "1000 over the mean static permittivity", "methods_and_checks": ["DFT in VASP at 0 K, in small ordered cells, from structures that the learned potential PET-MAD proposed. Each functional has its own relaxations. A ferroelectric cell's permittivity is that of one frozen domain. So a dopant or strain that makes it more polar can lower it here, and yet raise it at room temperature, by bringing the Curie point nearer. No such permittivity has a check against measurements. Of the checks against measurements that bear on such cells, r²SCAN+rVV10 passed 1 and missed 3, as the members' records say. It missed the check of changes with doping and alloying. A doped cell is one arrangement in one shape of cell, either of which can decide the sign of a change."], "members": [{"member": "Sb", "note": "As the cell repeats, its added In and Sb atoms form endless rows of sites under 4 Å apart.", "r²SCAN+rVV10": 51.9, "PBEsol": 49.3, "LDA": 54.3}, {"member": "Ta", "note": "As the cell repeats, its added In and Ta atoms form endless sheets of sites under 4 Å apart.", "r²SCAN+rVV10": 29.7, "PBEsol": 27.9, "LDA": 25.4}], "agreement": {"margin": 0.5, "all methods": {"on_each_member's_sign": {"agree": 2, "disagree": 0}, "on_each_pair's_order": {"agree": 1, "disagree": 0}}, "PBEsol against r²SCAN+rVV10": {"on_each_member's_sign": {"agree": 2, "disagree": 0}, "on_each_pair's_order": {"agree": 1, "disagree": 0}, "mean_difference": -2.2, "mean_absolute_difference_as_percent_of_the_mean_size": 5.4, "mean_absolute_difference_in_changes_between_members_as_percent_of_their_mean_size": 3.6}, "LDA against r²SCAN+rVV10": {"on_each_member's_sign": {"agree": 2, "disagree": 0}, "on_each_pair's_order": {"agree": 1, "disagree": 0}, "mean_difference": -0.95, "mean_absolute_difference_as_percent_of_the_mean_size": 8.2, "mean_absolute_difference_in_changes_between_members_as_percent_of_their_mean_size": 30.2}}}, {"quantity": "the permittivity between fields of ±1 MV/cm along the most polarisable axis", "methods_and_checks": ["DFT in VASP at 0 K, in small ordered cells, from structures that the learned potential PET-MAD proposed. Each functional has its own relaxations. Of the checks against measurements that bear on such cells, r²SCAN+rVV10 passed none and missed 1, as the members' records say. A doped cell is one arrangement in one shape of cell, either of which can decide the sign of a change."], "members": [{"member": "Sb", "note": "As the cell repeats, its added In and Sb atoms form endless rows of sites under 4 Å apart.", "r²SCAN+rVV10": 20.2, "PBEsol": 21.6, "LDA": 19.5}, {"member": "Ta", "note": "As the cell repeats, its added In and Ta atoms form endless sheets of sites under 4 Å apart.", "r²SCAN+rVV10": 44.6, "PBEsol": 49.6, "LDA": 42.5}], "agreement": {"margin": 1.3, "all methods": {"on_each_member's_sign": {"agree": 2, "disagree": 0}, "on_each_pair's_order": {"agree": 1, "disagree": 0}}, "PBEsol against r²SCAN+rVV10": {"on_each_member's_sign": {"agree": 2, "disagree": 0}, "on_each_pair's_order": {"agree": 1, "disagree": 0}, "mean_difference": 3.2, "mean_absolute_difference_as_percent_of_the_mean_size": 9.9, "mean_absolute_difference_in_changes_between_members_as_percent_of_their_mean_size": 14.8}, "LDA against r²SCAN+rVV10": {"on_each_member's_sign": {"agree": 2, "disagree": 0}, "on_each_pair's_order": {"agree": 1, "disagree": 0}, "mean_difference": -1.4, "mean_absolute_difference_as_percent_of_the_mean_size": 4.3, "mean_absolute_difference_in_changes_between_members_as_percent_of_their_mean_size": 5.7}}}, {"quantity": "the gap, in eV", "methods_and_checks": ["DFT in VASP at 0 K, in small ordered cells, from structures that the learned potential PET-MAD proposed. Each functional has its own relaxations, but for the hybrids and any G₀W₀, which are on the r²SCAN+rVV10 structures. Of the checks against measurements that bear on such cells, HSE06 passed 1 and missed none, as the members' records say. A doped cell is one arrangement in one shape of cell, either of which can decide the sign of a change."], "members": [{"member": "Sb", "note": "As the cell repeats, its added In and Sb atoms form endless rows of sites under 4 Å apart.", "r²SCAN+rVV10": 3.2, "PBEsol": 2.72, "LDA": 2.77, "HSE06": 4.48, "dielectric-dependent hybrid": 4.69}, {"member": "Ta", "note": "As the cell repeats, its added In and Ta atoms form endless sheets of sites under 4 Å apart.", "r²SCAN+rVV10": 2.66, "PBEsol": 2.3, "LDA": 2.17, "HSE06": 3.82, "dielectric-dependent hybrid": 3.98}], "agreement": {"margin": 0.02, "all methods": {"on_each_member's_sign": {"agree": 2, "disagree": 0}, "on_each_pair's_order": {"agree": 1, "disagree": 0}}, "PBEsol against r²SCAN+rVV10": {"on_each_member's_sign": {"agree": 2, "disagree": 0}, "on_each_pair's_order": {"agree": 1, "disagree": 0}, "mean_difference": -0.42, "mean_absolute_difference_as_percent_of_the_mean_size": 14.3, "mean_absolute_difference_in_changes_between_members_as_percent_of_their_mean_size": 22.2}, "LDA against r²SCAN+rVV10": {"on_each_member's_sign": {"agree": 2, "disagree": 0}, "on_each_pair's_order": {"agree": 1, "disagree": 0}, "mean_difference": -0.46, "mean_absolute_difference_as_percent_of_the_mean_size": 15.7, "mean_absolute_difference_in_changes_between_members_as_percent_of_their_mean_size": 11.1}, "HSE06 against r²SCAN+rVV10": {"on_each_member's_sign": {"agree": 2, "disagree": 0}, "on_each_pair's_order": {"agree": 1, "disagree": 0}, "mean_difference": 1.22, "mean_absolute_difference_as_percent_of_the_mean_size": 41.6, "mean_absolute_difference_in_changes_between_members_as_percent_of_their_mean_size": 22.2}, "dielectric-dependent hybrid against r²SCAN+rVV10": {"on_each_member's_sign": {"agree": 2, "disagree": 0}, "on_each_pair's_order": {"agree": 1, "disagree": 0}, "mean_difference": 1.41, "mean_absolute_difference_as_percent_of_the_mean_size": 48.0, "mean_absolute_difference_in_changes_between_members_as_percent_of_their_mean_size": 31.5}}}]}